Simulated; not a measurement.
{"guest": "N", "face": "Al₃Sc(111)", "about": "N on the face and between the atoms under it. That bears on whether it gathers at the face of a growing film of Al3Sc, or is buried in it. The face was cut from the crystal with a = 4.09 Å, with Al and Sc outermost.", "coverage": "1 N atom in the cell, or 1.1 on each nm²", "method": "Plane-wave PAW DFT in VASP 6.6.1, with its usual datasets at 450 eV. rev-vdW-DF2 made the structures, from the proposals of the learned potential PET-MAD. RPBE, BEEF-vdW and r²SCAN+rVV10 are single points on those, with all lengths scaled to each one's own lattice. The face is an ideal one, in a small cell with no other defect, and energies are electronic unless they say otherwise. The slab is Al54Sc18, 12.0 Å thick with its lowest 24 atoms held, in a cell of 0.87 nm² by 25.3 Å. Its k-mesh is 2×2 shifted for structures and 4×4 shifted for energies, which are extrapolated from a Gaussian smearing of 0.2 eV, and have a dipole correction. The slab's runs have no spin, and each state was tested for a magnet from one start in rev-vdW-DF2. Against rev-vdW-DF2's, lengths are +1.1% in RPBE, +0.1% in BEEF-vdW, -0.3% in r²SCAN+rVV10. A depth is measured from the surface that a ball of radius 4 Å traces as it rolls over the film's nuclei. An atom is on the face where that is negative, shallow down to 2.15 Å, and deep from there to 4.3 Å.", "search": "PET-MAD relaxed 176 starts of the atom, on the face and under it, and found 20 minima that leave the other atoms on their sites. DFT relaxed the lowest few of each zone, and also started in up to three shallow holes where PET-MAD has no minimum. A zone's state is the lowest that ended there. Any structure in which whole planes of the film had slid was set aside, even if lower, since these values are for the unfaulted film. PET-MAD then tried 38 bands between near minima, and 48 pushes of the atom. A top is the highest saddle that DFT converged on the lowest route that was found between two states, and was followed down on both sides. A route may begin at any site on the face whose depth is less than −0.8 Å, since moves along the face are taken to be easier. A lower state or route may exist, and a hop this near the face needn't have the bulk's barrier.", "known_errors": ["Our check against measurements, mostly quoted ones, had only lone atoms in pure metals, with no halogen and only two on a lattice site. It added the interstitials' zero-point energies. For the deepest H's energy against the enthalpy of solution in the bulk, in 14 cases (H), rev-vdW-DF2 was off by a mean 0.11 eV (24% of their mean size), and by 21% in the changes between them, which met our mark. The first figure is 42% in RPBE, 52% in BEEF-vdW and 23% in r²SCAN+rVV10. For the face's state against the deepest, beside the enthalpy of segregation, in 15 cases (C, S, Si and H), rev-vdW-DF2 was off by a mean 0.29 eV (23% of their mean size), and by 56% in the changes between them, which missed our mark. The first figure is 25% in RPBE, 25% in BEEF-vdW and 30% in r²SCAN+rVV10. Those on a lattice site were off by 0.70 eV (50%) and 0.75 eV (79%), against measurements that we had marked beforehand as weak.", "For the barriers against measured ones, most of which are of diffusion in the bulk and were set beside the inner hop's, in 15 cases (C, H, N and O), rev-vdW-DF2 was off by a mean 0.24 eV (18% of their mean size), and by 34% in the changes between them, which missed our mark. The first figure is 17% in RPBE, 19% in BEEF-vdW and 19% in r²SCAN+rVV10.", "In random samples, the differences between a case's states and tops moved by a mean 0.01 eV (1% of their mean size) and at most 0.10 eV, in 174 cases, with two more k-points each way in rev-vdW-DF2. Lone atoms' formation energies then moved by a mean 0.01 eV (1% of their mean size) and at most 0.14 eV, in 171 cases. The Bader charges' grid wasn't tested.", "Our DFT code, a second code with its own datasets, differed on the energies between states and tops by a mean 0.02 eV (1% of their mean size) and at most 0.14 eV, in 122 cases, and in r²SCAN+rVV10 by a mean 0.02 eV (1% of their mean size) and at most 0.15 eV, in 122 cases. It didn't repeat the formation energies.", "On lattice sites, a larger slab moved those differences in rev-vdW-DF2 by a mean 0.11 eV (13% of their mean size) and at most 0.53 eV, in 18 cases, and the formation energies by a mean 0.09 eV (5% of their mean size) and at most 0.59 eV, in 20 cases.", "Between the atoms, a larger slab moved those differences in rev-vdW-DF2 by a mean 0.08 eV (4% of their mean size) and at most 0.37 eV, in 9 cases, and the formation energies by a mean 0.05 eV (4% of their mean size) and at most 0.20 eV, in 9 cases.", "With three times the starts, on the same potential, 1 of 119 states and 1 of 15 tops were new or over 0.05 eV lower."], "states": {"on the face": {"formation_energy_eV": {"from": "NH3 less 3/2 H2, in the gas", "rev-vdW-DF2": -0.44, "RPBE": -0.02, "BEEF-vdW": -0.32, "r²SCAN+rVV10": -0.37, "range": "0.42 eV, 146% of their mean size", "signs": "too near zero to tell"}, "in_rev-vdW-DF2": {"depth_Å": -1.06, "height_over_the_clean_face's_outermost_atoms_Å": 0.73, "nearest_neighbours_Å": {"Al": [1.83, 1.84], "Sc": [1.97]}, "bader_charge_e": -2.05, "largest_move_of_a_film_atom_Å": 0.27, "strain_energy_of_the_film_without_its_guests_on_the_structures_mesh_eV": 0.33, "wavenumbers_cm-1": "376 580 601", "it_and_its_neighbours_Å": "N 0.00 0.00 0.73; Al 0.88 1.49 0.13; Al 0.88 -1.50 0.13; Sc -1.76 -0.01 -0.15"}}, "shallow": {"formation_energy_eV": {"from": "NH3 less 3/2 H2, in the gas", "rev-vdW-DF2": -0.56, "RPBE": 0.11, "BEEF-vdW": -0.21, "r²SCAN+rVV10": -0.39, "range": "0.67 eV, 211% of their mean size", "signs": "differ"}, "energy_over_that_on_the_face_eV": {"rev-vdW-DF2": -0.12, "RPBE": 0.14, "BEEF-vdW": 0.11, "r²SCAN+rVV10": -0.03, "range": "0.26 eV, of values near zero", "signs": "differ"}, "in_rev-vdW-DF2": {"depth_Å": 0.97, "height_over_the_clean_face's_outermost_atoms_Å": -1.39, "nearest_neighbours_Å": {"Al": [2.02, 2.02, 2.16, 2.16], "Sc": [2.12, 2.14]}, "bader_charge_e": -2.44, "largest_move_of_a_film_atom_Å": 0.12, "strain_energy_of_the_film_without_its_guests_on_the_structures_mesh_eV": 0.11, "wavenumbers_cm-1": "350 384 524", "it_and_its_neighbours_Å": "N 0.00 0.00 -1.39; Al 0.87 -1.43 -2.51; Al -1.68 0.04 -2.51; Sc -0.86 -1.49 -0.16; Sc 0.87 1.50 -2.64; Al 1.65 -0.01 0.01; Al -0.84 1.43 0.01"}}, "deep": {"formation_energy_eV": {"from": "NH3 less 3/2 H2, in the gas", "rev-vdW-DF2": -0.27, "RPBE": 0.38, "BEEF-vdW": 0.09, "r²SCAN+rVV10": -0.11, "range": "0.65 eV, 306% of their mean size", "signs": "differ"}, "energy_over_that_on_the_face_eV": {"rev-vdW-DF2": 0.17, "RPBE": 0.41, "BEEF-vdW": 0.41, "r²SCAN+rVV10": 0.26, "range": "0.24 eV, 77% of their mean size", "signs": "agree"}, "in_rev-vdW-DF2": {"depth_Å": 3.49, "height_over_the_clean_face's_outermost_atoms_Å": -3.69, "nearest_neighbours_Å": {"Al": [2.04, 2.04, 2.05, 2.05], "Sc": [2.13, 2.18]}, "bader_charge_e": -2.5, "largest_move_of_a_film_atom_Å": 0.17, "strain_energy_of_the_film_without_its_guests_on_the_structures_mesh_eV": 0.15, "wavenumbers_cm-1": "397 404 510", "it_and_its_neighbours_Å": "N 0.00 0.00 -3.69; Al 1.67 0.02 -2.52; Al -0.82 1.46 -2.52; Al 0.84 -1.42 -4.90; Al -1.65 0.02 -4.90; Sc -0.87 -1.51 -2.46; Sc 0.89 1.54 -4.96"}}}, "barriers": {"rates": "By transition-state theory for one atom, at kT/h over the highest in free energy of the top and the two states, with no tunnelling or count of equivalent paths. Only that atom vibrates, harmonically and as in rev-vdW-DF2, with modes under 50 cm⁻¹ raised to that. At a top it has the two modes across its own motion.", "°C": [200, 300, 400], "from the face to the shallow state": {"route": "PET-MAD's route has 1 saddle. DFT tried the tops of 2 routes.", "inward": {"barrier_eV": {"rev-vdW-DF2": 0.34, "RPBE": 0.5, "BEEF-vdW": 0.49, "r²SCAN+rVV10": 0.45, "range": "0.16 eV, 36% of their mean size"}, "rev-vdW-DF2_zero_point_change_to_the_top_eV": -0.03, "rev-vdW-DF2_prefactor_at_300_°C_per_s": "7.9e+12", "log10_rate_constant_per_s": {"rev-vdW-DF2": [9.5, 10.1, 10.6], "RPBE": [7.8, 8.7, 9.4], "BEEF-vdW": [7.9, 8.8, 9.4], "r²SCAN+rVV10": [8.3, 9.2, 9.7], "range": [1.7, 1.4, 1.2]}}, "outward": {"barrier_eV": {"rev-vdW-DF2": 0.46, "RPBE": 0.37, "BEEF-vdW": 0.38, "r²SCAN+rVV10": 0.48, "range": "0.11 eV, 26% of their mean size"}, "rev-vdW-DF2_zero_point_change_to_the_top_eV": -0.01, "rev-vdW-DF2_prefactor_at_300_°C_per_s": "5.8e+12", "log10_rate_constant_per_s": {"rev-vdW-DF2": [7.9, 8.8, 9.4], "RPBE": [9.0, 9.6, 10.1], "BEEF-vdW": [8.8, 9.5, 10.0], "r²SCAN+rVV10": [7.7, 8.6, 9.2], "range": [1.3, 1.0, 0.9]}}, "top_in_rev-vdW-DF2": {"depth_Å": 0.17, "height_over_the_clean_face's_outermost_atoms_Å": -0.66, "nearest_neighbours_Å": {"Al": [1.87, 1.87], "Sc": [2.02, 2.25]}, "bader_charge_e": -2.15, "largest_move_of_a_film_atom_Å": 0.22, "strain_energy_of_the_film_without_its_guests_on_the_structures_mesh_eV": 0.31, "wavenumbers_cm-1": "492 595", "it_and_its_neighbours_Å": "N 0.00 0.00 -0.66; Al 1.73 -0.31 -0.02; Al -1.13 1.34 -0.02; Sc -0.99 -1.71 -0.23; Sc 0.65 1.12 -2.49"}, "minima_on_its_two_sides_in_rev-vdW-DF2": {"outer": {"is": "on the face", "depth_Å": -0.15, "eV_against_the_top_on_the_structures_mesh": -0.04}, "inner": {"is": "shallow", "depth_Å": 0.96, "eV_against_the_top_on_the_structures_mesh": -0.4}}}, "from the shallow state to the deep state": {"route": "PET-MAD's route has 4 saddles, of which DFT tried the highest 4.", "inward": {"barrier_eV": {"rev-vdW-DF2": 1.37, "RPBE": 1.25, "BEEF-vdW": 1.33, "r²SCAN+rVV10": 1.46, "range": "0.21 eV, 16% of their mean size"}, "rev-vdW-DF2_zero_point_change_to_the_top_eV": -0.01, "rev-vdW-DF2_prefactor_at_300_°C_per_s": "6.6e+12", "log10_rate_constant_per_s": {"rev-vdW-DF2": [-1.6, 0.9, 2.7], "RPBE": [-0.4, 1.9, 3.6], "BEEF-vdW": [-1.2, 1.3, 3.0], "r²SCAN+rVV10": [-2.6, 0.1, 2.0], "range": [2.2, 1.8, 1.6]}}, "outward": {"barrier_eV": {"rev-vdW-DF2": 1.08, "RPBE": 0.98, "BEEF-vdW": 1.03, "r²SCAN+rVV10": 1.17, "range": "0.19 eV, 18% of their mean size"}, "rev-vdW-DF2_zero_point_change_to_the_top_eV": -0.02, "rev-vdW-DF2_prefactor_at_300_°C_per_s": "7.2e+12", "log10_rate_constant_per_s": {"rev-vdW-DF2": [1.5, 3.5, 4.9], "RPBE": [2.6, 4.4, 5.7], "BEEF-vdW": [2.0, 3.9, 5.3], "r²SCAN+rVV10": [0.5, 2.7, 4.2], "range": [2.1, 1.7, 1.5]}}, "top_in_rev-vdW-DF2": {"depth_Å": 3.29, "height_over_the_clean_face's_outermost_atoms_Å": -3.59, "nearest_neighbours_Å": {"Al": [1.83, 1.83], "Sc": [2.09, 2.26]}, "bader_charge_e": -2.17, "largest_move_of_a_film_atom_Å": 0.41, "strain_energy_of_the_film_without_its_guests_on_the_structures_mesh_eV": 0.56, "wavenumbers_cm-1": "338 728", "it_and_its_neighbours_Å": "N 0.00 0.00 -3.59; Al -0.12 0.99 -5.12; Al 0.87 -0.80 -2.19; Sc -1.71 0.73 -2.63; Sc -0.10 -1.92 -4.78"}, "minima_on_its_two_sides_in_rev-vdW-DF2": {"outer": {"is": "deep", "depth_Å": 3.01, "eV_against_the_top_on_the_structures_mesh": -0.18}, "inner": {"is": "deep", "depth_Å": 3.49, "eV_against_the_top_on_the_structures_mesh": -0.99}}}}, "run_times": ["rev-vdW-DF2 single points on a crystal at several volumes in VASP (4 atoms): 396 s on 16 vCPUs (AMD EPYC).", "RPBE single points on a crystal at several volumes in VASP (4 atoms): 30 s on 16 vCPUs (AMD EPYC).", "BEEF-vdW single points on a crystal at several volumes in VASP (4 atoms): 408 s on 16 vCPUs (AMD EPYC).", "r²SCAN+rVV10 single points on a crystal at several volumes in VASP (4 atoms): 170 s on 16 vCPUs (AMD EPYC).", "a search with the learned potential PET-MAD, 6 runs (72 to 73 atoms): 20 to 1,419 s each on 16 vCPUs (AMD EPYC, Intel Xeon).", "rev-vdW-DF2 relaxation of a slab in VASP, with the learned potential PET-MAD choosing the steps, 14 runs (72 to 73 atoms): 309 to 1,039 s each on 16 vCPUs (AMD EPYC, Intel Xeon).", "rev-vdW-DF2 single point on a slab in VASP, with Bader's charges by critic2, 7 runs (72 to 73 atoms): 544 to 922 s each on 16 vCPUs (AMD EPYC).", "RPBE, BEEF-vdW and r²SCAN+rVV10 single points on a slab in VASP, 6 runs (72 to 73 atoms): 2,588 to 3,630 s each on 16 vCPUs (AMD EPYC, Intel Xeon).", "rev-vdW-DF2 test for spin in VASP (72 atoms): 769 s on 16 vCPUs (AMD EPYC).", "rev-vdW-DF2 test for spin, force constants of a guest, and single point without it in VASP, 5 runs (73 atoms): 1,090 to 1,759 s each on 16 vCPUs (AMD EPYC, Intel Xeon).", "rev-vdW-DF2 search for a saddle in VASP, with the learned potential PET-MAD choosing the steps, 6 runs (73 atoms): 784 to 967 s each on 16 vCPUs (AMD EPYC, Intel Xeon).", "rev-vdW-DF2 relaxations from a saddle's two sides in VASP, with the learned potential PET-MAD choosing the steps, 2 runs (73 atoms): 1,059 to 1,489 s each on 16 vCPUs (AMD EPYC).", "rev-vdW-DF2 band between two minima in VASP, with the learned potential PET-MAD choosing the steps, 2 runs (73 atoms): 3,714 to 5,031 s each on 32 vCPUs (AMD EPYC).", "rev-vdW-DF2 relaxation of a molecule, and its single points in four functionals, in VASP, 2 runs (2 to 4 atoms): 132 to 197 s each on 16 vCPUs (AMD EPYC, Intel Xeon)."]}